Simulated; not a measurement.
{"property": "adsorption energy", "adsorbate": "WOCl4", "adsorbate_name": "tetrachlorooxotungsten", "adsorbate_formula": "Cl4OW", "surface": "bare cubic TaN(100), distorted", "series": ["Adsorption of compounds of W on bare cubic TaN(100), distorted, changing the ligands"], "definition": "The energy of the slab with one adsorbate, less those of the relaxed clean slab and the free adsorbate, so that a negative one means binding. It has no zero-point, thermal or spin–orbit term.", "method": "Plane-wave PAW DFT, with a dipole correction and Gaussian smearing of 0.2 eV, extrapolated to none. r²SCAN+rVV10 relaxed the slabs at a cutoff of 570 eV with a Γ-centred 3×3 mesh. rev-vdW-DF2 and vdW-DF2 each relaxed the lowest structure and its references again, with no search of its own (so a looser form may be lower in it) and with the slab scaled to its own lattice, at 510 eV (570 for vdW-DF2). The free adsorbate is in a box, at Γ with 0.01 eV of smearing. The DFT code's cutoffs are the middle of a smooth edge, and its single points have its search for lower electronic states. The slab's runs have no spin, and that with the adsorbate was tested for a magnetic state.", "slab": "The slab was cut from the bulk crystal, with 3 atomic layers. The lowest is held at the bulk's places. The best arrangements from annealing with the learned potential PET-MAD-S were at most 0.01 eV lower in DFT. Its cell has 48 Ta and 48 N, and one adsorbate on one side, which is 0.65 per nm².", "search": "The learned potential PET-MAD with D3 and another learned potential proposed poses from 208 starts and 48 further moves. DFT took a few steps in 6 trials, and went on to relax 2. The search was for the whole molecule, and didn't look for its reactions, whose products may lie much lower. Starts were put in contact, so a barrier may lie between the gas and a structure here.", "known_errors": "Against 5 measured energies of small molecules on RuO₂, IrO₂ and TiN, r²SCAN+rVV10 failed our check. It missed them by 0.47 eV on average (41% of their mean), mostly binding too strongly. The other methods' errors in the energies were 31% in rev-vdW-DF2, 17% in vdW-DF2 and 36% in RPBE. None of those adsorbates had Cl or W. Against the RPA on its own structures, on Cu, Ru, Mo and TiN, r²SCAN+rVV10 bound molecules more strongly by 0.42 eV on average (44%, in 38 cases), and atoms and radicals by 0.45 eV (12%, in 17). rev-vdW-DF2 did so by 21% and 13%. In 70 random cases, two searches that were at least as thorough as this one differed by over 0.05 eV in five (by up to 1.2 eV, or about 50%), and in a sixth only one of them found a minimum with the molecule whole. So a lower structure is missed in a few per cent or more. In 25 cases, 1.3 to 2 times the area moved the energy by 0.02 eV on average (1%), and 0.19 at most. On ten metallic faces two more held layers moved CO's and O's energies by 0.06 eV on average (2%), and by 0.13 at most. ", "notes": ["Real cubic TaN has vacancies. This perfect, thin slab distorts, which lifts one top N in four and lowers the energy by about 0.17 eV for each top Ta. That pattern is this cell's, not a measured one, and an adsorbate can change it.", "The energies here count from a higher, metastable form."], "doubts": ["Some of these results are doubtful; see the notes after them."], "adsorption_energy_eV": {"r²SCAN+rVV10": -6.68, "rev-vdW-DF2": -5.82, "vdW-DF2": null}, "why_null": {"vdW-DF2": "It didn't keep this form in that functional. It is split into Cl4W (bonded to the surface's N and Ta) and O (bonded to the surface's Ta). Within the adsorbate 1 W–O bond opened."}, "agreement": "The 2 functionals agree on the sign. They span 0.86 eV, or 13% of r²SCAN+rVV10's value.", "in_r²SCAN+rVV10": {"geometry": {"about": "A bond here is a distance within 0.4 Å of the sum of two covalent radii, or 0.3 Å with H.", "binding": "Its W is bonded to 1 N and 2 Ta of the surface; its O is bonded to 1 Ta of the surface; 3 of its Cl are each bonded to 1 Ta of the surface.", "bonds_to_the_surface": {"adsorbate W (which had bonds to 4 Cl and 1 O) to surface Ta (which had 5 N among its neighbours)": {"ang": [2.73, 2.75], "bond_index_ICOBI": [0.8, 0.81]}, "adsorbate O (which had bonds to 1 W) to surface Ta (which had 5 N among its neighbours)": {"ang": [1.83], "bond_index_ICOBI": [1.29]}, "adsorbate Cl (which had bonds to 1 W) to surface Ta (which had 5 N among its neighbours)": {"ang": [2.42, 2.42, 2.46], "bond_index_ICOBI": [0.61, 0.58, 0.52]}, "adsorbate W (which had bonds to 4 Cl and 1 O) to surface N (which had bonds to 5 Ta)": {"ang": [2.18], "bond_index_ICOBI": [0.41]}}, "height_of_its_lowest_O_over_the_outermost_N_ang": 2.04, "its_most_changed_bonds_free_and_adsorbed_ang": {"W–O": [[1.672, 2.06]], "W–Cl": [[2.286, 2.503], [2.286, 2.474], [2.286, 2.408], [2.286, 2.383]]}, "largest_move_in_the_slab_but_for_H_ang": {"N": 0.61}, "shortest_distance_to_its_periodic_images_ang": 8.87}, "parts_of_the_energy_eV": {"straining_the_slab": 2.68, "straining_the_adsorbate": 5.4, "joining_the_two_in_those_shapes": -14.76}, "rVV10's_term_within_the_whole_eV": -0.78, "bader_charges_e": {"net_on_the_adsorbate's_atoms": -1.83, "at_its_closest_bonds_before_and_after": {"adsorbate O (which had bonds to 1 W)": [-0.73, -1.07], "adsorbate Cl (which had bonds to 1 W)": [-0.47, -0.59], "surface Ta (which had 5 N among its neighbours)": [1.81, 1.93], "adsorbate W (which had bonds to 4 Cl and 1 O)": [2.61, 1.61]}}, "dipole_of_the_free_adsorbate_debye": 0.61, "work_function_clean_and_covered_eV": [3.35, 4.74], "d_band_centre_of_the_clean_site_from_the_fermi_level_eV": {"Ta": 0.54}, "vibrations": {"about": "Harmonic and unscaled. The slab is fixed but for atoms bonded to the adsorbate (unless 6.5 or more times as heavy as their partner), so some modes are partly the slab's. The zero-point change is with all of it fixed. The adsorbed list has only modes with over 12% of their kinetic energy on the adsorbate, so it may lack the Ta–W and W–N stretching against the surface, in which mostly the slab's lighter atom moves. Modes against the surface are rough, and those under 100 cm⁻¹ aren't listed.", "free_per_cm": [1059, 404, 388, 385, 325, 263, 263, 227, 160, 157, 157], "adsorbed_per_cm": [713, 426, 337, 321, 316, 301, 261, 255, 238, 224, 189, 169, 165, 157, 150, 144, 142, 136, 132, 125, 119, 110, 107], "change_of_zero_point_energy_on_adsorption_eV": 0.03}, "other_relaxed_structures": [{"binding": "Its W is bonded to 1 N and 1 Ta of the surface; its O is bonded to 1 Ta of the surface; 3 of its Cl are each bonded to 1 Ta of the surface.", "closest_bonds": ["adsorbate W (which had bonds to 4 Cl and 1 O) to surface Ta (which had 5 N among its neighbours), 2.75 Å", "adsorbate O (which had bonds to 1 W) to surface Ta (which had 5 N among its neighbours), 1.91 Å"], "energy_from_the_same_zero_eV": -6.66}], "structure": {"about": "In Å, from the slab's nearest atom, with z along the outward normal.", "cell_ang": [[12.409, 0.0, 0.0], [0.0, 12.409, 0.0], [0.0, 0.0, 26.0]], "adsorbate": ["W 1.84 1.49 1.85", "O 0.27 0.16 1.80", "Cl 3.57 3.19 2.30", "Cl 1.62 1.41 4.22", "Cl 3.52 -0.19 2.23", "Cl 0.03 3.21 2.11"], "nearest_atoms_of_the_slab": ["Ta 0.00 0.00 0.00", "N 1.43 1.61 -0.29", "Ta 3.12 0.13 -0.13", "Ta 3.10 3.01 -0.06", "Ta -0.05 3.30 -0.35", "N 1.61 -1.51 -0.18", "N -1.56 1.56 -0.24", "N 4.72 -1.54 -0.27", "N 1.63 4.70 -0.10", "N -1.49 -1.51 -0.20", "N 4.71 4.70 -0.25", "N -1.56 4.79 -0.14", "N 4.80 1.59 -0.26", "Ta 6.35 -0.07 -0.35", "Ta 6.36 3.24 -0.35"]}}, "as_the_other_functionals_relaxed_it": {"rev-vdW-DF2": {"lattice_longer_by_percent": 0.4, "bond_from_its_W_to_Ta_ang": 2.77}}, "orbital_levels_from_the_vacuum_eV": {"about": "An empty level within 1.2 eV of the vacuum is left out.", "r²SCAN+rVV10": {"free_adsorbate": {"highest_filled": -7.93, "lowest_empty": -5.57}}}, "notes_on_the_results": {"doubts": ["It counts as whole, but has 1 W–O bond stretched by over 18%, and so has gone part of the way to a reaction.", "An atom of the slab more than 5 Å from the adsorbate moved by 0.6 Å, so the value may depend on the size of the cell."]}, "runs_below": "They are those on the slab with its adsorbate, and any that ran out of memory. The references' had like inputs, and are left out with their warnings. The first steps were stopped after six on purpose, which the DFT code can call a failure.", "run_times": ["run in the DFT code that needed more memory, 11 runs: 126 to 941 s each on 8 vCPUs (AMD EPYC, Intel Xeon).", "relaxations with a learned potential, and not DFT (102 atoms): 41 s on one shared H100.", "search for poses with the learned potential PET-MAD-S 1.6.0 and D3 (102 atoms): 1,110 s on 16 vCPUs (AMD EPYC).", "r²SCAN+rVV10 first steps from several poses in the DFT code, 2 runs (102 atoms): 1,322 to 2,730 s each on 16 vCPUs (Intel Xeon).", "r²SCAN+rVV10 relaxation (102 atoms): 1,082 s on 16 vCPUs (Intel Xeon).", "r²SCAN+rVV10 forces at displaced structures, for vibrations, in the DFT code (102 atoms): 14,890 s on 16 vCPUs (Intel Xeon).", "r²SCAN+rVV10 single point (102 atoms): 3,690 s on 32 vCPUs (Intel Xeon).", "r²SCAN+rVV10 single point (102 atoms): 540 s on 16 vCPUs (AMD EPYC).", "rev-vdW-DF2 relaxation (102 atoms): 1,122 s on 16 vCPUs (Intel Xeon).", "rev-vdW-DF2 single point (102 atoms): 215 s on 16 vCPUs (AMD EPYC).", "vdW-DF2 relaxation (102 atoms): 754 s on 16 vCPUs (Intel Xeon).", "vdW-DF2 single point (102 atoms): 272 s on 16 vCPUs (Intel Xeon)."]}